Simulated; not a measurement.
{"formula": "Na2Be4(B2O5)(BO3)2", "space_group": "P1", "property": "the band gap in LAK, TASK, mTASK or HLE17, semilocal stand-ins for a hybrid", "method": {"name": "a meta-GGA made for gaps, starting from the crystal as relaxed in r²SCAN", "program": "VASP 6.6.1", "settings": {"functional": "mTASK"}, "run_in": "mTASK", "in_general": "Each meta-GGA is self-consistent on the ground state's structure and magnetic order, without spin–orbit coupling. Against measured gaps, our mean signed errors for s–p semiconductors and for insulators over 4.5 eV were: TASK +0.1 and −0.5 eV, mTASK +0.4 and +0.5, LAK −0.2 and −2.4, HLE17 −0.3 and −1.7, and r²SCAN −0.6 and −2.5. All were low for oxides with empty d shells, and TASK averaged −0.7 in oxides and fluorides. VASP gives the levels, and our own scripts find the band edges. Any check in GPAW calls Libxc through a wrapper of our own for LAK and HLE17, and makes some of its PAW files afresh."}, "values": {"band_gap_in_mTASK_in_eV": 8.73, "excess_of_the_least_direct_gap_over_the_band_gap_in_mTASK_in_eV": 0}, "structure": {"cell": {"a": 8.833, "b": 12.73, "c": 15.227, "alpha": 90, "beta": 89.98, "gamma": 69.61}, "sites": [["Na", "1a", 0, 0, 0], ["Na", "1a", 0.0038, 0.5012, 0.6624], ["Na", "1a", 0.0246, 0.4315, 0.2057], ["Na", "1a", 0.0282, 0.9516, 0.5334], ["Na", "1a", 0.1128, 0.5442, 0.9013], ["Na", "1a", 0.1223, 0.9852, 0.7621], ["Na", "1a", 0.1273, 0.4668, 0.4373], ["Na", "1a", 0.1839, 0.9072, 0.2991], ["Na", "1a", 0.475, 0.0304, 0.7975], ["Na", "1a", 0.5234, 0.485, 0.9381], ["Na", "1a", 0.5262, 0.9624, 0.2608], ["Na", "1a", 0.5279, 0.4134, 0.4033], ["Na", "1a", 0.623, 0.0028, 0.0396], ["Na", "1a", 0.6254, 0.513, 0.7014], ["Na", "1a", 0.6471, 0.96, 0.5085], ["Na", "1a", 0.6575, 0.4373, 0.1597], ["Be", "1a", 0.0341, 0.7934, 0.8874], ["Be", "1a", 0.0352, 0.264, 0.0613], ["Be", "1a", 0.0439, 0.2723, 0.5518], ["Be", "1a", 0.0623, 0.7396, 0.3931], ["Be", "1a", 0.0979, 0.1872, 0.8896], ["Be", "1a", 0.1036, 0.6871, 0.0554], ["Be", "1a", 0.1071, 0.1499, 0.3971], ["Be", "1a", 0.1124, 0.6582, 0.5622], ["Be", "1a", 0.2892, 0.2979, 0.8066], ["Be", "1a", 0.3009, 0.7772, 0.6369], ["Be", "1a", 0.3088, 0.2537, 0.3092], ["Be", "1a", 0.3149, 0.7701, 0.1462], ["Be", "1a", 0.3312, 0.1813, 0.6459], ["Be", "1a", 0.3337, 0.7, 0.809], ["Be", "1a", 0.3338, 0.1772, 0.1374], ["Be", "1a", 0.3586, 0.6506, 0.3028], ["Be", "1a", 0.5326, 0.2803, 0.0627], ["Be", "1a", 0.5395, 0.7896, 0.8976], ["Be", "1a", 0.5453, 0.253, 0.5557], ["Be", "1a", 0.5504, 0.7547, 0.39], ["Be", "1a", 0.5905, 0.1911, 0.8955], ["Be", "1a", 0.6067, 0.6686, 0.0521], ["Be", "1a", 0.6109, 0.6771, 0.5612], ["Be", "1a", 0.6182, 0.1462, 0.388], ["Be", "1a", 0.7911, 0.2928, 0.8114], ["Be", "1a", 0.8071, 0.7627, 0.1475], ["Be", "1a", 0.8076, 0.7856, 0.6382], ["Be", "1a", 0.8154, 0.2526, 0.3065], ["Be", "1a", 0.8282, 0.6971, 0.8055], ["Be", "1a", 0.8342, 0.1656, 0.1389], ["Be", "1a", 0.8356, 0.189, 0.6475], ["Be", "1a", 0.8544, 0.6542, 0.3127], ["B", "1a", 0.0611, 0.2392, 0.7244], ["B", "1a", 0.072, 0.725, 0.7249], ["B", "1a", 0.0782, 0.1944, 0.2259], ["B", "1a", 0.0829, 0.708, 0.2247], ["B", "1a", 0.3025, 0.2464, 0.9748], ["B", "1a", 0.3053, 0.4828, 0.0923], ["B", "1a", 0.3118, 0.7465, 0.9765], ["B", "1a", 0.3158, 0.9854, 0.9392], ["B", "1a", 0.3174, 0.4588, 0.2605], ["B", "1a", 0.3219, 0.9711, 0.1088], ["B", "1a", 0.3299, 0.9783, 0.6079], ["B", "1a", 0.3308, 0.2029, 0.4747], ["B", "1a", 0.3339, 0.7057, 0.4753], ["B", "1a", 0.3405, 0.9572, 0.4389], ["B", "1a", 0.3455, 0.4883, 0.7642], ["B", "1a", 0.3493, 0.4576, 0.5933], ["B", "1a", 0.5644, 0.7467, 0.7248], ["B", "1a", 0.5659, 0.2298, 0.7267], ["B", "1a", 0.5738, 0.2062, 0.2244], ["B", "1a", 0.5897, 0.6927, 0.2235], ["B", "1a", 0.8002, -0.0072, 0.8502], ["B", "1a", 0.8081, 0.2376, 0.9759], ["B", "1a", 0.8166, 0.7393, 0.9756], ["B", "1a", 0.8166, 0.4719, 0.5176], ["B", "1a", 0.8185, 0.2191, 0.4749], ["B", "1a", 0.8197, 0.9869, 0.682], ["B", "1a", 0.8203, 0.4553, 0.3519], ["B", "1a", 0.8259, 0.7197, 0.4742], ["B", "1a", 0.8353, 0.9627, 0.1821], ["B", "1a", 0.8403, 0.4889, 0.8478], ["B", "1a", 0.8436, 0.4695, 0.0161], ["B", "1a", 0.8674, 0.9475, 0.3512], ["O", "1a", 0.0045, 0.7116, 0.1469], ["O", "1a", 0.011, 0.177, 0.303], ["O", "1a", 0.0153, 0.6901, 0.302], ["O", "1a", 0.1875, 0.0192, 0.4155], ["O", "1a", 0.2017, 0.5281, 0.5681], ["O", "1a", 0.207, 0.255, 0.7239], ["O", "1a", 0.2096, 0.5592, 0.0358], ["O", "1a", 0.213, 0.7469, 0.7237], ["O", "1a", 0.2126, 0.0584, 0.8824], ["O", "1a", 0.2166, 0.2213, 0.225], ["O", "1a", 0.2191, 0.2618, 0.8975], ["O", "1a", 0.228, 0.2389, 0.0522], ["O", "1a", 0.2293, 0.7243, 0.2273], ["O", "1a", 0.23, 0.7574, 0.898], ["O", "1a", 0.2309, 0.7557, 0.0544], ["O", "1a", 0.2435, 0.7237, 0.5511], ["O", "1a", 0.244, 0.2238, 0.5513], ["O", "1a", 0.2465, 0.4749, 0.1771], ["O", "1a", 0.248, 0.2093, 0.3972], ["O", "1a", 0.2501, 0.9089, 0.6314], ["O", "1a", 0.2616, 0.4275, 0.7994], ["O", "1a", 0.2597, 0.9751, 0.0235], ["O", "1a", 0.2617, 0.6945, 0.3977], ["O", "1a", 0.2875, 0.3836, 0.3155], ["O", "1a", 0.307, 0.8949, 0.1667], ["O", "1a", 0.3531, 0.0534, 0.6643], ["O", "1a", 0.3835, 0.5667, 0.8118], ["O", "1a", 0.3952, 0.0453, 0.1312], ["O", "1a", 0.3954, 0.9694, 0.5231], ["O", "1a", 0.405, 0.4671, 0.6783], ["O", "1a", 0.408, 0.5202, 0.2862], ["O", "1a", 0.4456, 0.8858, 0.3818], ["O", "1a", 0.446, 0.3808, 0.5376], ["O", "1a", 0.4556, 0.412, 0.0695], ["O", "1a", 0.4638, 0.2333, 0.9766], ["O", "1a", 0.4673, 0.9207, 0.9149], ["O", "1a", 0.4752, 0.7231, 0.9738], ["O", "1a", 0.4836, 0.7498, 0.8022], ["O", "1a", 0.4881, 0.2237, 0.8043], ["O", "1a", 0.4902, 0.7023, 0.4764], ["O", "1a", 0.4906, 0.2167, 0.1474], ["O", "1a", 0.4958, 0.1791, 0.4753], ["O", "1a", 0.4993, 0.21, 0.6498], ["O", "1a", 0.5, 0.7202, 0.6492], ["O", "1a", 0.5066, 0.1834, 0.2998], ["O", "1a", 0.511, 0.6908, 0.1463], ["O", "1a", 0.5145, 0.6911, 0.302], ["O", "1a", 0.6921, 0.5385, 0.0362], ["O", "1a", 0.6962, 0.0611, 0.9089], ["O", "1a", 0.7063, 0.2532, 0.7264], ["O", "1a", 0.7098, 0.763, 0.7237], ["O", "1a", 0.7215, 0.2191, 0.2247], ["O", "1a", 0.719, 0.2582, 0.9005], ["O", "1a", 0.7242, 0.0171, 0.3835], ["O", "1a", 0.7269, 0.5504, 0.5747], ["O", "1a", 0.7318, 0.2397, 0.0546], ["O", "1a", 0.7349, 0.7502, 0.5494], ["O", "1a", 0.7359, 0.2242, 0.3968], ["O", "1a", 0.7365, 0.7452, 0.8977], ["O", "1a", 0.74, 0.222, 0.5525], ["O", "1a", 0.7407, 0.734, 0.0529], ["O", "1a", 0.743, 0.6965, 0.2239], ["O", "1a", 0.7449, -0.005, 0.7641], ["O", "1a", 0.7471, 0.7245, 0.3962], ["O", "1a", 0.7488, 0.8952, 0.164], ["O", "1a", 0.7517, 0.4604, 0.4355], ["O", "1a", 0.7586, 0.423, 0.8192], ["O", "1a", 0.7984, 0.3814, 0.2931], ["O", "1a", 0.8108, 0.9083, 0.6243], ["O", "1a", 0.8478, 0.039, 0.1225], ["O", "1a", 0.8659, 0.5661, 0.7936], ["O", "1a", 0.8998, 0.0571, 0.6614], ["O", "1a", 0.9064, 0.4774, 0.9326], ["O", "1a", 0.9051, 0.523, 0.3309], ["O", "1a", 0.9106, 0.9553, 0.2635], ["O", "1a", 0.9318, 0.3926, 0.075], ["O", "1a", 0.9519, 0.9243, 0.8726], ["O", "1a", 0.9696, 0.404, 0.5377], ["O", "1a", 0.9725, 0.7395, 0.9744], ["O", "1a", 0.9726, 0.2123, 0.9746], ["O", "1a", 0.9776, 0.2083, 0.4747], ["O", "1a", 0.9795, 0.8718, 0.4022], ["O", "1a", 0.9842, 0.2376, 0.6468], ["O", "1a", 0.9893, 0.2248, 0.8015], ["O", "1a", 0.9919, 0.685, 0.4757], ["O", "1a", 0.9972, 0.724, 0.8036], ["O", "1a", 1.0019, 0.7033, 0.6499], ["O", "1a", 1.003, 0.1926, 0.1473]], "relaxed_in": "r²SCAN", "starting_structure": "a measured one from the Crystallography Open Database"}, "notes_on_the_results": {"notes": ["Band gap in mTASK, by VASP, on the structure that r²SCAN gave: 8.73 eV, direct, at Γ.", "Band gap in r²SCAN itself, by our DFT code in the ground state: 5.65 eV, direct, at Γ."]}, "run_times": {"this_calculation": ["VASP, mTASK ground state and band-edge search (168 atoms, 8 k-points): 2.2 h on 60 vCPUs (Intel Xeon)."]}}